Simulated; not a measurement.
{"formula": "SrAu2SiS4", "space_group": "I222", "property": "refractive index and optical absorption", "method": {"name": "r²SCAN+rVV10 by independent particles, moved to HSE06's gap, without excitons, local fields, phonons or spin–orbit coupling", "program": "dft", "known_error": "In our tests on 54 crystals with direct gaps over 1.2 eV, it missed the refractive index measured below the gap by 3% on average, while Abbe numbers were about a quarter too high, and absorption near the edge was often only half the measured."}, "notes": ["If p, d or f levels of Au form a band edge, spin–orbit coupling mixes them, which can brighten a weak or forbidden transition, though not one that parity forbids, and can shrink the spread between polarisations.", "The onsets share the error of HSE06's gap. In our tests on 150 semiconductors to which it gave 1 to 4 eV, HSE06 missed the measured gap by 0.3 eV on average, and was up to about 1 eV too narrow in ionic ones.", "Coordinates of k are in the reciprocal axes of the conventional cell."], "caution": "Some of these results are doubtful; see the notes after them.", "values": {"refractive_index_at_long_wavelengths": 2.49, "electronic_permittivity": 6.22, "refractive_index_at_589_nm": 2.66, "refractive_index_at_589_nm_by_polarisation": {"along a": 2.72, "along b": 2.61, "along c": 2.66}, "birefringence_at_long_wavelengths": 0.141, "birefringence_at_589_nm": 0.105, "abbe_number": null, "onset_of_direct_absorption_at_1_per_μm_eV": 2.76, "onset_above_band_gap_eV": 1.18, "onset_of_direct_absorption_at_10_per_μm_eV": 3.28, "direct_absorption_at_589_nm_per_μm": 0, "efficiency_of_an_ideal_solar_cell_0.5_μm_thick_by_direct_absorption_percent": 6.2}, "structure": {"cell": {"a": 6.254, "b": 7.445, "c": 7.91}, "sites": [["Sr", "2a", 0, 0, 0], ["Au", "4h", 0.5, 0.3053, 0], ["Si", "2d", 0, 0.5, 0], ["S", "8k", 0.1901, 0.332, 0.838]], "relaxed_in": "r²SCAN+rVV10", "starting_structure": "a calculated one from the Alexandria database"}, "ground_state": {"method": "r²SCAN+rVV10", "program": "dft", "energy_above_hull_meV_per_atom": 54, "magnetic_order": "none"}, "notes_on_the_results": {"notes": ["Every transition is moved up by 0.50 eV, which makes the least direct gap 2.29 eV, as in HSE06. The band gap in HSE06 is 1.58 eV, and without phonons nothing is absorbed between the two.", "The transition across r²SCAN+rVV10's least direct gap, at the zone-boundary point k = (0, 0, 1), is weak: its Kane energy 2|p|²/m is 0.54 eV, as a mean over polarisations (0.00 along a, 1.6 along b and 0.00 along c). The first transition at that point whose mean Kane energy is 1 eV or more lies 0.82 eV higher.", "Direct absorption that is under 1 per μm, but can still matter in a thick piece, begins at the least direct gap of 2.29 eV.", "Some polarisation reaches 1 per μm at 2.34 eV, and at 3.10 eV all of them do, a spread of 0.75 eV. By axis, it is first reached at 3.05 eV along a, 2.34 eV along b and 3.10 eV along c.", "Up to 9 eV, the mean ε₂, smoothed, has a peak of 9.7 at 5.3 eV.", "The mean index rises by 0.1534 from 656 to 486 nm, for an Abbe number of 10.9, which doesn't count, since the crystal absorbs at or near those wavelengths.", "Sunlight (AM1.5G) offers 26.3 mA/cm² above the band gap of 1.58 eV, of which a film 500 nm thick on a mirror, with no reflection at its front, absorbs 5.5 by direct transitions. With only the radiative loss of a perfect absorber with that gap, a film's efficiency would be 6.2%. With so indirect a gap a real film also absorbs with a phonon's help, as silicon does, and could be far more efficient.", "Spin–orbit coupling, which is left out, narrows the least direct gap by 0.07 eV, and may move the onsets by as much.", "The remaining notes are on the crystal's structure and ground state.", "At its size, the gap in r²SCAN+rVV10 is typically 20 to 40% too narrow, by our tests, and can be under half the real one."]}, "run_times": {"this_property": ["HSE06 single point with band energies (8 atoms, 5×5×5 k-mesh, bands at 1 k-point): 30 s on 16 vCPUs (AMD EPYC).", "r²SCAN+rVV10 single point with independent-particle optics, 2 runs (8 atoms, 96 k-points): 22 s (1 k-point for the optics, 20 empty bands) and 3.6 min (40 empty bands) on 4 vCPUs (AMD EPYC).", "Together these used 24 vCPU-minutes."]}}